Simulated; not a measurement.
{"formula": "Dy", "space_group": "P6_3/mmc", "property": "relaxed structure and ground state", "method": {"name": "SCAN", "program": "VASP 6.6.1", "in_general": "The crystal is relaxed with density functional theory in VASP, a plane-wave PAW code, using SCAN, a meta-GGA functional, with spin. DFT starts from a learned potential's guess (PET-MAD or PET-OMat) where that lies near the starting structure, and from the starting structure too where the guess goes far. A few collinear magnetic orders are tried wherever a moment survives, and the relaxation keeps the starting symmetry unless such an order lowers it. All this is at 0 K, for perfectly ordered crystals, without zero-point energy, spin–orbit coupling, a Hubbard U or long-range dispersion forces. VASP gives the energies, forces and stresses, and our own optimiser moves the atoms and the cell, with the stress corrected for the finite cutoff.", "caveats": ["Holding 4f in the core can leave false steps in formation energy against La and Lu, which keep it in the valence. We haven't measured them in SCAN. A frozen 4f shell overstates the lanthanides' contraction. In our r²SCAN tests against measured cells, insulators' volumes were typically 2% too large with Pr or Nd and 1 to 2% too small with Dy to Tm, against 0.5% too large with Y, La or Lu.", "Our PAW files hold the 4f electrons of Dy in the core, as those of a trivalent ion, so its 4f moments and levels are left out unless a method treats that shell by name."]}, "notes": ["Dy is calculated as trivalent, with its 4f electrons held in the core, so their moment and levels are left out.", "Holding 4f in the core can leave false steps in formation energy against La and Lu, which keep it in the valence. We haven't measured them in SCAN. A frozen 4f shell overstates the lanthanides' contraction. In our r²SCAN tests against measured cells, insulators' volumes were typically 2% too large with Pr or Nd and 1 to 2% too small with Dy to Tm, against 0.5% too large with Y, La or Lu."], "structure": {"cell": {"a": 3.587, "c": 5.567}, "sites": [["Dy", "2c", "1/3", "2/3", 0.25]], "relaxed_in": "SCAN", "starting_structure": "a measured one from the Crystallography Open Database", "before_relaxation": {"space_group": "P6_3/mmc", "cell": {"a": 3.59, "c": 5.647}, "sites": [["Dy", "2c", "1/3", "2/3", 0.25]]}}, "values": {"volume_Å3_per_atom": 31.01, "density_g_per_cm3": 8.7, "formation_energy_eV_per_atom": 0.0, "band_gap_eV": 0.0, "magnetic_order_without_4f_moments": "ferromagnetic", "net_spin_moment_without_4f_moments_μB_per_formula_unit": 0.2, "largest_atomic_spin_moment_without_4f_moments_μB": 0.11}, "measured": ["Measured at an unlisted temperature: a = 3.590 Å and c = 5.647 Å (Spedding et al., Acta Crystallographica, 1956; COD 9010993). The relaxed volume is 1.6% smaller."], "notes_on_the_results": {"notes": ["Relaxed Dy: space group P6_3/mmc, 2 atoms in the primitive cell, 31.01 Å³ per atom, 8.70 g/cm³", "Neighbours: Dy has 12 Dy (6 at 3.47 and 6 at 3.59 Å) [anticuboctahedron].", "Formation energy: 0.000 eV per atom, from hcp Dy (space group P6_3/mmc, with weak ferromagnetic 5d moments in SCAN).", "Magnetism: undecided, since the lowest states are too close to rank with confidence. The results here are for one of them, which is ferromagnetic, with a net moment of 0.20 μB per formula unit (μ₀M = 0.075 T). The moments within atomic spheres, whose radii are about 0.4 of each atom's shortest bond and so grow with it, are Dy 0.11 μB. DFT often gives a metal weak moments that the real one lacks, so these may not be real. Dy's 4f moment is left out, since its 4f electrons are held in the core.", "This is the lowest state found from five collinear starts. On the structure relaxed from parallel spins, rougher runs with fewer k-points give the states these energies in meV per Dy: parallel, 0; no moments, +7.1. With each relaxed and with the full k-points, the best other state lies 1.6 meV per Dy higher.", "Band gap (SCAN): none, so it is a metal. The density of states at the Fermi level, averaged over about 0.1 eV, is 1.79 per eV per atom. Its spin polarisation is 11%, in favour of the majority spin."]}, "run_times": {"this_calculation": ["VASP, SCAN single point, 7 runs (light settings): from 25 s (2 atoms, 100 k-points, spin-polarised) to 6.2 min (4 atoms, 378 k-points, spin-polarised) on 4 vCPUs, summing to 13 min.", "The learned potential PET-OMat, finite-difference Hessian to precondition DFT's relaxation, 3 runs (2 atoms): 11 s each on 4 vCPUs (AMD EPYC), summing to 33 s.", "VASP, SCAN relaxation, 2 runs (2 atoms): 2.9 min (847 k-points, spin-polarised, 3 steps) and 3.9 min (2,250 k-points, 4 steps) on 4 vCPUs.", "VASP, SCAN relaxation (2 atoms, 2,250 k-points, spin-polarised, 3 steps): 9.4 min on 16 vCPUs (AMD EPYC).", "VASP, SCAN single point with band energies (2 atoms, 2,250 k-points, bands at 174 k-points, spin-polarised): 1.8 min on 16 vCPUs (Intel Xeon).", "Together these used 4.3 vCPU-hours."]}}